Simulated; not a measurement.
{"material": "amorphous SiO₂/largely crystalline HfO₂ with an oxide layer of 75% La and 25% P", "family": "dipole layers between amorphous silica and largely crystalline hafnia", "design": {"dopant": "La", "codopant": "P", "share": 25}, "added_cations_1e14_per_cm2": {"La": 5.44, "P": 1.81}, "method": "Learned potentials made this structure. NEP89 quenched the two films, and PET-MAD relaxed them, and then, with every mass set to 25 u, melted the middle of the stack at 5000 K, held it at 3200 K for 4.5 ps, cooled it to 1400 K in 9 ps and then to 100 K, and relaxed it. r²SCAN at 500 eV (PAW, Γ point, dipole correction) then relaxed it for up to 12 steps, towards 0.12 eV/Å. Atoms tagged 0 stayed where the potentials put them, and those tagged 2 moved as one body. The undoped stacks' and crystalline oxides' values were calculated beforehand in the DFT code, with the same PAW files. A threshold shift is the vacuum step of a blank, which is the same stack with a layer of HfO₂, less this stack's. In trials with P alone, no chain of bonds joined the silica to the hafnia in 3 of 16 cells. The shift of such a cell is that of two separate faces with the oxide between them, and not of a bonded gate stack.", "check_against_measurements": "This method missed its check: for six elements, differences between mean shifts were 0.32 V off, where 0.25 was allowed and predicting no change gives 0.44. That supports a large change's direction, and not its size. The other quantities are unchecked. No measured shift was compared for P.", "limits": "There is no silicon channel, gate metal or fixed charge, and the layer was put at the interface by hand. The potentials have no explicit long-range electrostatics. PET-MAD's energies favour large dipoles more than r²SCAN's do, so it probably exaggerates differences between layers. The slab's free faces can set its gap. The melt's height is fixed by an assumed volume for each oxide, which the added thickness mostly repeats.", "note": "This is one small glass. Its step scatters from glass to glass by 0.6 to 1.2 V, depending on the layer, so only the mean of many is a prediction. A state's shares are as the DFT code divides it among the atoms, and another division would give other shares.", "zero_of_the_shifts": "The blank only adds HfO₂ to HfO₂, which should shift nothing, yet its vacuum step lies 0.26 ± 0.05 V from that of the stack with no layer, for an unknown cause. So the zero of these shifts is unsure by about that much, and those from the blank were mostly more negative than the measured ones.", "threshold_shift_of_all_cells_V": {"mean": -0.515, "standard_error": 0.074, "cells": 128, "mean_from_the_stack_with_no_layer": -0.25}, "r2SCAN": {"vacuum_step_hafnia_less_silica_eV": -0.585, "slab_gap_eV": 4.355, "highest_filled_state_shares": {"O": 0.95, "Si": 0.0, "Hf": 0.04, "La": 0.0, "P": 0.0}, "lowest_empty_state_shares": {"O": 0.5, "Si": 0.03, "Hf": 0.25, "La": 0.22, "P": 0.01}, "threshold_shift_V": -0.366, "largest_force_left_eV_per_angstrom": 0.105, "dopants": {"La": {"effective_coordination_number": 4.8, "oxygen_bond_angstrom": 2.38, "share_of_its_oxygens_on_Si": 0.38, "share_of_its_oxygens_on_Hf": 0.62}, "P": {"effective_coordination_number": 3.87, "oxygen_bond_angstrom": 1.539, "share_of_its_oxygens_on_Si": 0.25, "share_of_its_oxygens_on_Hf": 0.25}}, "Si_O_Si_bridges": 43, "oxygens_on_one_Si": 10, "O_O_bonds": 0}, "structure_from_the_learned_potentials": {"cell_angstrom": [10.5, 10.5, 30.0], "elements": "O O O O Si O O Si O O O Si O O Si O O Si O O O O O O O O O O Si O Si O Si O O Si O Si O O O O Si O Si O O Si O O Si Si Si O O Si O O O O O Si Si O Si Si O Si Si Si O O O O O O O O O O Hf Hf Hf Hf Hf O Hf O O Hf Hf O O O O O O O O Hf O O O Hf Hf O Hf O O Hf Hf O Hf O O Hf O O O O O O Hf O O Hf Hf Hf O O Hf Hf Hf O Hf O O O O O O O O O O O O La La O O O O O O La La P O La O O P La O O", "tags": "0100001010110000100011001011011001110111011010101010100011111110001101102121212122212111221212222211221212211112222121111221121121112222111112211111111111111111111111", "positions_angstrom": [[1.927, 1.31, 7.801], [5.297, 9.466, 12.853], [3.949, 4.829, 6.03], [0.362, 1.265, 5.68], [1.901, 1.433, 6.168], [4.692, 8.739, 5.546], [2.69, 10.018, 13.147], [2.369, 4.428, 6.16], [9.425, 3.192, 11.737], [0.579, 6.617, 7.603], [1.129, 7.875, 10.992], [6.017, 6.974, 10.495], [9.398, 4.539, 7.381], [5.057, 4.369, 8.23], [8.849, 8.543, 6.225], [2.846, 0.21, 5.653], [1.128, 8.414, 14.605], [0.757, 1.27, 8.917], [10.086, 7.746, 5.504], [2.122, 8.178, 6.024], [6.977, 0.728, 11.183], [9.648, 7.025, 12.572], [7.41, 8.107, 5.592], [7.438, 3.297, 8.606], [5.519, 2.762, 10.26], [5.612, 6.641, 6.839], [4.906, 7.853, 9.66], [0.244, 9.899, 12.405], [5.364, 5.053, 6.799], [0.718, 5.116, 11.621], [0.262, 1.98, 15.323], [6.166, 9.104, 7.664], [8.04, 3.655, 7.129], [9.633, 7.836, 20.008], [10.327, 4.507, 9.503], [8.802, 7.993, 9.413], [9.86, 1.13, 8.113], [8.923, 2.738, 13.223], [10.233, 3.035, 14.187], [0.842, 2.386, 10.148], [2.357, 2.89, 5.606], [9.435, 9.255, 10.281], [5.533, 7.944, 13.454], [6.804, 4.389, 6.318], [0.152, 3.724, 10.827], [1.598, 4.3, 7.615], [1.722, 2.743, 15.737], [5.981, 8.136, 6.356], [4.383, 1.138, 11.867], [1.528, 5.65, 5.405], [5.527, 1.186, 10.706], [9.491, 1.085, 6.525], [6.125, 3.946, 9.369], [8.904, 10.156, 6.074], [3.611, 9.394, 7.852], [0.962, 7.053, 6.086], [2.05, 5.275, 14.857], [9.652, 6.724, 9.93], [7.356, 7.869, 10.141], [1.134, 10.408, 9.807], [6.324, 5.404, 10.142], [4.187, 0.166, 13.141], [1.218, 9.794, 13.785], [8.875, 8.168, 7.799], [4.966, 9.235, 8.742], [0.256, 5.11, 8.119], [5.706, 7.046, 12.09], [0.056, 6.63, 11.318], [3.306, 9.262, 6.252], [0.497, 9.377, 10.856], [5.074, 0.117, 9.555], [8.444, 2.309, 6.305], [2.656, 6.583, 24.533], [2.703, 0.194, 20.928], [2.652, 1.334, 24.536], [9.756, 2.572, 19.998], [6.154, 9.023, 24.592], [7.66, 5.458, 18.92], [4.401, 1.373, 22.582], [1.372, 7.896, 18.466], [9.654, 5.212, 23.062], [4.404, 2.627, 24.166], [0.905, 7.875, 24.163], [7.741, 1.22, 16.983], [7.903, 7.876, 24.163], [8.613, 10.071, 16.136], [0.896, 6.734, 20.358], [9.606, 0.24, 20.993], [7.903, 1.376, 22.581], [0.904, 2.625, 24.164], [0.801, 1.341, 20.486], [2.654, 9.024, 24.595], [9.12, 7.479, 16.194], [0.905, 4.097, 22.775], [0.9, 1.375, 22.58], [2.654, 3.775, 24.593], [9.652, 6.58, 24.534], [7.901, 6.626, 22.579], [2.91, 9.698, 16.987], [2.7, 9.397, 19.146], [6.152, 6.582, 24.533], [9.654, 3.771, 24.587], [2.636, 7.954, 20.654], [2.656, 10.462, 23.067], [7.453, 8.515, 16.137], [6.154, 1.334, 24.536], [6.154, 5.212, 23.062], [6.842, 2.569, 15.749], [6.292, 7.999, 20.555], [7.97, 6.736, 20.452], [4.39, 1.601, 20.467], [7.903, 9.349, 22.776], [6.154, 10.462, 23.066], [9.654, 9.02, 24.587], [6.154, 3.774, 24.59], [7.976, 1.524, 20.415], [4.402, 6.624, 22.576], [1.038, 5.196, 19.052], [4.435, 8.246, 18.816], [2.434, 2.661, 20.264], [7.958, 0.224, 18.838], [4.404, 4.097, 22.776], [4.403, 7.874, 24.164], [6.209, 2.734, 20.755], [6.146, 10.368, 16.943], [7.904, 2.627, 24.164], [6.095, 9.477, 19.093], [6.119, 4.166, 19.349], [4.404, 9.347, 22.777], [2.77, 5.45, 20.924], [2.852, 4.332, 19.219], [4.466, 6.934, 20.471], [9.655, 10.462, 23.064], [0.908, 9.348, 22.777], [2.654, 5.212, 23.063], [7.903, 4.098, 22.774], [4.493, 2.944, 18.819], [4.525, 5.511, 19.003], [6.138, 5.452, 20.975], [9.628, 5.515, 20.954], [7.349, 8.204, 18.105], [9.654, 1.33, 24.536], [0.903, 6.623, 22.579], [9.741, 1.937, 16.583], [1.052, 0.184, 18.883], [4.48, 7.607, 14.588], [5.898, 4.855, 15.126], [9.478, 4.197, 18.29], [4.044, 1.168, 16.662], [4.374, 0.293, 18.952], [6.157, 0.214, 20.826], [2.872, 4.417, 17.089], [8.295, 4.633, 15.975], [0.764, 0.562, 14.733], [4.442, 0.865, 14.539], [9.93, 6.071, 14.659], [2.852, 7.619, 16.116], [7.11, 4.023, 15.196], [0.409, 4.716, 16.503], [9.907, 9.134, 18.119], [7.764, 3.804, 13.713], [8.544, 1.223, 13.451], [1.802, 4.328, 16.012], [8.029, 9.816, 12.433], [7.488, 2.718, 18.502], [7.026, 8.133, 14.14]]}, "structure_after_r2SCAN": {"cell_angstrom": [10.5, 10.5, 30.0], "elements": "O O O O Si O O Si O O O Si O O Si O O Si O O O O O O O O O O Si O Si O Si O O Si O Si O O O O Si O Si O O Si O O Si Si Si O O Si O O O O O Si Si O Si Si O Si Si Si O O O O O O O O O O Hf Hf Hf Hf Hf O Hf O O Hf Hf O O O O O O O O Hf O O O Hf Hf O Hf O O Hf Hf O Hf O O Hf O O O O O O Hf O O Hf Hf Hf O O Hf Hf Hf O Hf O O O O O O O O O O O O La La O O O O O O La La P O La O O P La O O", "tags": "0100001010110000100011001011011001110111011010101010100011111110001101102121212122212111221212222211221212211112222121111221121121112222111112211111111111111111111111", "positions_angstrom": [[1.927, 1.31, 7.801], [5.525, 9.458, 12.731], [3.949, 4.829, 6.03], [0.362, 1.265, 5.68], [1.901, 1.433, 6.168], [4.692, 8.739, 5.546], [2.922, 9.908, 13.07], [2.369, 4.428, 6.16], [9.499, 3.223, 11.703], [0.579, 6.617, 7.603], [1.261, 7.842, 10.867], [6.095, 6.992, 10.485], [9.398, 4.539, 7.381], [5.057, 4.369, 8.23], [8.849, 8.543, 6.225], [2.846, 0.21, 5.653], [1.367, 8.406, 14.578], [0.757, 1.27, 8.917], [10.086, 7.746, 5.504], [2.122, 8.178, 6.024], [7.079, 0.816, 11.086], [9.841, 7.012, 12.517], [7.41, 8.107, 5.592], [7.438, 3.297, 8.606], [5.519, 2.794, 10.244], [5.612, 6.641, 6.839], [4.948, 7.874, 9.693], [0.436, 9.844, 12.363], [5.364, 5.053, 6.799], [0.874, 5.104, 11.515], [0.647, 2.025, 15.162], [6.166, 9.104, 7.664], [8.04, 3.655, 7.129], [10.198, 7.899, 19.854], [10.307, 4.461, 9.478], [8.869, 7.983, 9.406], [9.86, 1.13, 8.113], [9.11, 2.779, 13.217], [10.512, 3.05, 14.052], [0.907, 2.376, 10.136], [2.357, 2.89, 5.606], [9.534, 9.224, 10.273], [5.82, 7.978, 13.414], [6.804, 4.389, 6.318], [0.231, 3.72, 10.794], [1.598, 4.3, 7.615], [2.132, 2.753, 15.451], [5.981, 8.136, 6.356], [4.461, 1.115, 11.795], [1.528, 5.65, 5.405], [5.599, 1.212, 10.644], [9.491, 1.085, 6.525], [6.139, 3.968, 9.361], [8.904, 10.156, 6.074], [3.611, 9.394, 7.852], [0.962, 7.053, 6.086], [2.56, 5.266, 14.677], [9.727, 6.707, 9.888], [7.424, 7.881, 10.109], [1.181, 10.403, 9.763], [6.369, 5.431, 10.091], [4.383, 0.117, 13.051], [1.447, 9.758, 13.712], [8.875, 8.168, 7.799], [4.966, 9.235, 8.742], [0.256, 5.11, 8.119], [5.899, 7.019, 12.093], [0.193, 6.612, 11.237], [3.306, 9.262, 6.252], [0.613, 9.338, 10.807], [5.133, 0.135, 9.505], [8.444, 2.309, 6.305], [3.231, 6.643, 24.358], [3.262, 0.253, 20.761], [3.227, 1.394, 24.361], [10.325, 2.63, 19.867], [6.729, 9.083, 24.417], [8.218, 5.527, 18.767], [4.976, 1.433, 22.407], [1.911, 7.961, 18.296], [10.229, 5.272, 22.887], [4.979, 2.686, 23.991], [1.48, 7.935, 23.989], [8.251, 1.266, 16.866], [8.478, 7.936, 23.989], [9.094, 10.101, 16.005], [1.453, 6.791, 20.184], [10.17, 0.294, 20.816], [8.478, 1.436, 22.406], [1.479, 2.685, 23.99], [1.363, 1.394, 20.325], [3.23, 9.084, 24.421], [9.492, 7.489, 16.045], [1.48, 4.157, 22.601], [1.475, 1.434, 22.405], [3.229, 3.834, 24.419], [10.228, 6.64, 24.359], [8.476, 6.685, 22.404], [3.431, 9.758, 16.868], [3.247, 9.467, 18.997], [6.727, 6.642, 24.359], [10.229, 3.831, 24.412], [3.179, 8.007, 20.489], [3.231, 10.522, 22.892], [7.867, 8.594, 16.051], [6.729, 1.393, 24.361], [6.729, 5.272, 22.888], [7.125, 2.599, 15.771], [6.836, 8.06, 20.429], [8.522, 6.816, 20.278], [4.951, 1.674, 20.308], [8.478, 9.408, 22.601], [6.729, 10.522, 22.891], [10.23, 9.08, 24.412], [6.73, 3.834, 24.416], [8.541, 1.597, 20.263], [4.977, 6.683, 22.402], [1.63, 5.287, 18.851], [4.988, 8.31, 18.684], [2.994, 2.711, 20.072], [8.497, 0.287, 18.686], [4.979, 4.156, 22.602], [4.978, 7.934, 23.989], [6.759, 2.81, 20.609], [6.664, 10.376, 16.809], [8.479, 2.686, 23.99], [6.637, 9.531, 18.982], [6.679, 4.23, 19.181], [4.979, 9.406, 22.602], [3.344, 5.492, 20.749], [3.417, 4.38, 19.031], [5.013, 6.976, 20.303], [10.23, 10.522, 22.889], [1.483, 9.408, 22.602], [3.229, 5.271, 22.889], [8.478, 4.158, 22.6], [5.065, 3.0, 18.658], [5.071, 5.57, 18.809], [6.691, 5.515, 20.798], [10.196, 5.57, 20.76], [7.922, 8.267, 18.025], [10.229, 1.39, 24.362], [1.478, 6.683, 22.404], [10.205, 1.989, 16.478], [1.595, 0.246, 18.716], [4.816, 7.649, 14.578], [6.292, 4.964, 15.322], [10.037, 4.257, 18.201], [4.582, 1.269, 16.549], [4.927, 0.356, 18.808], [6.725, 0.284, 20.673], [3.341, 4.262, 16.9], [8.732, 4.564, 15.969], [1.056, 0.579, 14.589], [4.706, 0.832, 14.42], [10.273, 6.064, 14.572], [3.169, 7.667, 16.056], [7.457, 4.065, 15.268], [0.905, 4.736, 16.332], [10.418, 9.209, 17.965], [7.993, 3.865, 13.744], [8.7, 1.279, 13.485], [2.278, 4.312, 15.804], [8.167, 9.934, 12.357], [8.056, 2.768, 18.394], [7.318, 8.242, 14.056]]}, "run_times": ["melt and quench of 2 cells with the learned potential PET-MAD, 64 runs (166 atoms): 2,518 to 6,995 s each on 4 vCPUs (AMD EPYC, Intel Xeon).", "r²SCAN relaxation, 128 runs (166 atoms): 120 to 967 s each on 16 vCPUs (AMD EPYC, Intel Xeon).", "HSE06 single point, 4 runs (166 atoms): 465 to 1,938 s each on 16 vCPUs (AMD EPYC, Intel Xeon)."]}